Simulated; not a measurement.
{"formula": "ZrPd2Cu", "space_group": "Pmmn", "property": "orbital make-up of the electronic states", "method": {"name": "r²SCAN, with Löwdin's projections of the states", "program": "our DFT code", "known_error": "In our tests on 61 crystals, our DFT code and VASP agreed within 0.05 eV on a centre and 1 point on a share nine times in ten, but another choice of orbitals often changes a share by 10 to 60% of itself, and typically moves a centre by 0.1 eV, or by 0.3 for an early metal's d and 0.7 for a metal's p."}, "notes": ["Our DFT code projects the states on free atoms' orbitals, made orthogonal by Löwdin's method, and our own script averages over energy, so counts and shares are approximate.", "A shell's centre is the mean energy of the middle 80% of its filled states, over all its element's atoms, and its marks are the means around their 10% and 90% points. Its count includes its share of the bonds, so a formally empty shell has one too.", "Energies are from the Fermi level, and states are counted down to −12 eV, or −17 for Zr 4d. A shell may have gaps between its marks, so its centre is a mean and needn't be a level. Weight in a distant band can pull a mark far out, and the centre too.", "Densities of states are of both spins, and are converged to about 5%, except beside narrow peaks and in dips. Those at the Fermi level are averaged over about 0.1 eV, so beside a steep edge they take in its tail.", "The rest of the states lies in shells that aren't named, such as most elements' outer s, or in no orbital, as between the atoms. Most metals' empty p shells aren't projected on, so their neighbours' counts and shares take in part of that weight."], "values": {"filled_shells": {"Zr 4d": {"electrons_per_atom": 3.0, "centre_eV": -2.8, "lower_mark_eV": -5.2, "upper_mark_eV": -0.4}, "Pd 4d": {"electrons_per_atom": 9.3, "centre_eV": -3.48, "lower_mark_eV": -5.0, "upper_mark_eV": -1.8}, "Cu 3d": {"electrons_per_atom": 9.7, "centre_eV": -2.97, "lower_mark_eV": -4.3, "upper_mark_eV": -1.9}}, "states_at_the_fermi_level_per_eV_per_atom": 0.37, "mean_states_per_eV_per_atom_in_ranges_from_the_fermi_level": {"−1.5 to 0 eV": 0.53, "−0.3 to 0 eV": 0.44, "0 to 0.3 eV": 0.37, "0 to 1.5 eV": 0.5}, "shares_at_the_fermi_level_percent": {"Zr 4d": 47, "Pd 4d": 17, "Cu 3d": 6, "the rest": 30}, "states_at_the_fermi_level_per_eV_per_atom_of_its_element": {"Zr 4d": 0.71, "Pd 4d": 0.13, "Cu 3d": 0.083}}, "structure": {"origin_choice": 2, "cell": {"a": 4.591, "b": 5.566, "c": 4.865}, "sites": [["Zr", "2a", 0.25, 0.25, 0.1551], ["Pd", "4e", 0.25, 0.5001, 0.6726], ["Cu", "2b", 0.25, 0.75, 0.1902]], "relaxed_in": "r²SCAN", "starting_structure": "a calculated one from the Alexandria database"}, "ground_state": {"method": "r²SCAN", "program": "our DFT code", "energy_above_hull_meV_per_atom": 24, "magnetic_order": "none"}, "notes_on_the_results": {"notes": ["Within 1.5 eV of the Fermi level the density of states, per eV and atom and averaged over about 0.1 eV, is highest (0.88) at −1.40 eV. Within 1.5 eV of the Fermi level it is lowest (0.36) at +0.35 eV."]}, "run_times": {"this_property": ["Our DFT code, r²SCAN single point with density of states (8 atoms, 392 k-points, 2,352-point k-mesh for the density of states): 33 s on 16 vCPUs (AMD EPYC)."]}}